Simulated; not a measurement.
{"formula": "TiVSb", "space_group": "Pmmn", "property": "magnetic ground state among collinear orders", "method": {"name": "r²SCAN", "program": "dft", "known_error": "On metals of V to Ni other than oxides and halides in our tests, it told rightly whether a magnet has a net moment or is an antiferromagnet in 82 of 96, made strong magnets' net moments 14% too large on average, and gave moments to 13 of 22 that have no magnetic order. Its competing phases and elements may have used any of our builds. Put on one zero, their energies agreed within 0.13 meV per atom in nine of ten, but about one magnetic run in fifty ended in another state."}, "notes": ["The moments are spins alone, and a site's is that within a sphere whose radius is about 0.4 of its atom's shortest bond.", "The values with spin–orbit coupling rest on a further run, with no atom moved and the spins started along c. All the others leave it out.", "Plain r²SCAN's moments in the antiferromagnetic metals that we tested were about right where the measured ones are large, but 1 to 2 μB too high where those are about 2 μB or less. Plain r²SCAN also gives moments, small or large, to many metals that have no magnetic order.", "r²SCAN's large moments on V made several metals' volumes over 5% too large in our tests."], "caution": "Some of these results are doubtful; see the notes after them.", "structure": {"origin_choice": 2, "cell": {"a": 3.607, "b": 4.18, "c": 7.129}, "sites": [["Ti", "2a", 0.25, 0.25, 0.1644], ["V", "2b", 0.25, 0.75, 0.5168], ["Sb", "2a", 0.25, 0.25, 0.7743]], "relaxed_in": "r²SCAN", "starting_structure": "a calculated one from the Alexandria database"}, "values": {"magnetic_order": "antiferromagnetic", "kind_of_order_is_decided_in_this_method": true, "net_moment_μB_per_formula_unit": 0.0, "site_moments_μB": {"Ti": [0.61, -0.61], "V": [1.52, -1.52], "Sb": [0.03, -0.03]}, "with_spin_orbit": {"sizes_of_spin_moments_μB": {"Ti": 0.62, "V": 1.52}}, "without_it_on_the_same_k_points": {"sizes_of_spin_moments_μB": {"Ti": 0.62, "V": 1.52}}, "list_of_orders": [{"order": "the ground state's order (spins opposed in all of the V–V pairs at 2.77 Å and 2/3 of the Ti–Ti pairs at 3.62 Å)", "energy_meV_per_magnetic_atom": -104}, {"order": "spins opposed in 2/3 of the Ti–Ti pairs at 3.62 Å (0.2 μB on Ti and no moment on V)", "energy_meV_per_magnetic_atom": -1.4}, {"order": "no moments", "energy_meV_per_magnetic_atom": 0}]}, "ground_state": {"method": "r²SCAN", "program": "dft", "energy_above_hull_meV_per_atom": 20}, "notes_on_the_results": {"notes": ["By their coarse meshes of k-points, the list's energies can be several meV off.", "Spins are opposed in all of the V–V pairs at 2.77 Å and in none at 3.61 Å. The spins form alternating (010) layers, 2.1 Å apart. Only some starts reach its moments, and DFT often gives such a metal moments that the real one lacks, so this one's may not be real.", "This is the lowest state found from 19 collinear starts. The list's distances and energies, per V, are from rougher runs with fewer k-points, on one structure close to the final one. With the two compared states relaxed and with the full k-points, this state lies 78 meV per V below the state without moments."]}}